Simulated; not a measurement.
{"formula": "Ti2MnGa2", "space_group": "P4/mbm", "property": "electric field gradients and quadrupole couplings", "method": {"name": "r²SCAN", "program": "dft", "known_error": "In our tests on 74 crystals, none a known magnet or with a U, 83 quadrupole couplings lay typically 10% from the measured ones, but small ones can be far off, and in four salts with nearly degenerate d orbitals Fe's Mössbauer splittings were mostly 1.6 to 3 times too large."}, "notes": ["The gradients are for atoms at rest. Vzz is the tensor's principal value of largest size. A coupling is the size of eQVzz/h, for the isotope's tabulated quadrupole moment Q (Stone, IAEA, INDC(NDS)-0833, 2021).", "The gradients are those of the magnetic state, whose order, uneven filling of the orbitals or slight distortion can give a site a gradient or an asymmetry that the structure's symmetry forbids. Where it makes a site's atoms differ, the largest is given. An NQR line leaves out the hyperfine field of that order, which would split it.", "The remaining notes are on the crystal's structure and ground state.", "r²SCAN can give a metal moments that are too large, or that the real one lacks, and can choose the wrong order."], "caution": "Some of these results are doubtful; see the notes after them.", "values": {"sites": {"Ti": {"Vzz_1e21_V_per_m2": -2.22, "asymmetry": 0.12, "isotope": "49Ti", "quadrupole_coupling_size_MHz": 13.3, "highest_NQR_line_MHz": 2.84}, "Mn": {"Vzz_1e21_V_per_m2": 2.78, "asymmetry": 0.0, "isotope": "55Mn", "quadrupole_coupling_size_MHz": 22.2, "highest_NQR_line_MHz": 6.66}, "Ga": {"Vzz_1e21_V_per_m2": 1.7, "asymmetry": 0.66, "Vzz_axis": "at right angles to c (towards a neighbouring Ga)", "isotope": "69Ga", "quadrupole_coupling_size_MHz": 7.04, "highest_NQR_line_MHz": 3.76}}}, "structure": {"cell": {"a": 6.638, "c": 3.59}, "sites": [["Ti", "4g", 0.1675, 0.6675, 0], ["Mn", "2b", 0, 0, 0.5], ["Ga", "4h", 0.366, 0.866, 0.5]], "relaxed_in": "r²SCAN", "starting_structure": "a calculated one from the Alexandria database"}, "ground_state": {"method": "r²SCAN", "program": "dft", "energy_above_hull_meV_per_atom": 39, "magnetic_order": "ferrimagnetic"}, "notes_on_the_results": {"notes": ["By Löwdin's projections, Ga's p orbital along the axis of Vzz holds 0.84 electrons, and the two across it 0.96 each on average. These counts move charge from anions to cations, so they compare only between sites with like neighbours, and to about 0.03 electron. In our tests an imbalance of under 0.2 electron followed the gradient poorly.", "At Ti and Mn, a coarser mesh of k-points may change the gradient by up to a quarter, or by 0.04 × 10²¹ V/m² where it is small."]}, "run_times": {"this_property": ["r²SCAN single point with electric field gradients, 2 runs (10 atoms, spin-polarised): 30 s (1,152 k-points) and 66 s (2,430 k-points) on 16 vCPUs (AMD EPYC).", "r²SCAN single point (10 atoms, 576 k-points, spin-polarised): 19 s on 16 vCPUs (AMD EPYC).", "Together these used 31 vCPU-minutes."]}}